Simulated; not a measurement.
{"formula": "GdZnAsO", "space_group": "P4/nmm", "property": "surface energy and band edges", "of": {"face": "(1 0 2)", "termination": "ZnO, with As at 0.43 Å beneath it as cut"}, "method": {"name": "r²SCAN on a slab, with HSE06 for the band edges that are marked so", "program": "dft", "known_error": "Magnets with a gap are untested, and on ten faces of other crystals ionisation energies were on average 0.8 eV too low in r²SCAN and 0.4 eV off in HSE06, and up to 1.7 and 1.1 too low."}, "notes": ["The slab was started in the crystal's magnetic order, and no other was tried at the face.", "The band edges are the crystal's own, and leave out the face's states in the gap.", "The moments are sizes, for each element's outermost atoms, however deep those lie. Each is within a sphere whose radius is about 0.4 of its atom's shortest bond, so a change in that bond at the face changes the value by that alone.", "The cut breaks 8.4 Gd–As (3.30 Å), 4.2 Gd–O (2.28 Å) and 4.2 Zn–As (2.54 Å) bonds per nm², besides 4.2 Zn–Zn (2.80 Å) contacts, for the two new faces together.", "The slab's atoms weren't shaken in DFT, so any distortion that orders the orbitals at the face may have been missed. In our tests with a U on six faces whose ions have a choice of orbitals, shaking lowered two surface energies, by 12 and 23%.", "The slab is bare and stoichiometric. A learned potential (PET-OMat, with Tb for Gd) chose its cut and starting positions, from which r²SCAN relaxed it, with its middle held. A reconstruction may have been missed.", "The remaining notes are on the crystal's structure and ground state.", "The gap in r²SCAN is typically 20 to 30% too narrow, by our tests.", "r²SCAN can choose the wrong magnetic order, or give one to a crystal that really has none."], "values": {"surface_energy_J_per_m2": 0.74, "ionisation_energy_eV": 4.16, "electron_affinity_eV": 2.81, "ionisation_energy_hse06_eV": 4.32, "electron_affinity_hse06_eV": 2.54, "gap_at_face_eV": 1.03, "filled_surface_states_above_valence_top_eV": 0.32, "tensile_surface_stress_averaged_over_directions_N_per_m": 1.3, "outer_atoms_move_out_from_slab_middle_A": {"Zn": -0.25, "O": -0.1}, "moment_within_spheres_of_topmost_atoms_μB": {"Gd": 6.83}, "their_moment_within_spheres_in_the_crystal_μB": {"Gd": 6.85}}, "structure": {"origin_choice": 2, "cell": {"a": 3.967, "c": 8.923}, "sites": [["Gd", "2c", 0.25, 0.25, 0.3738], ["Zn", "2a", 0.75, 0.25, 0], ["As", "2c", 0.25, 0.25, 0.822], ["O", "2b", 0.75, 0.25, 0.5]], "relaxed_in": "r²SCAN", "starting_structure": "a calculated one from the Materials Project", "slab": {"atoms": 48, "thickness_A": 17.8, "surface_cell": {"a": 3.97, "b": 11.94, "gamma": 90.0}}}, "ground_state": {"method": "r²SCAN", "program": "dft", "energy_above_hull_meV_per_atom": 0, "magnetic_order": "antiferromagnetic"}, "run_times": {"this_property": ["The learned potential PET-OMat, first guess at the structure, which DFT may not use (8 atoms): 10 s on 4 vCPUs (AMD EPYC).", "The learned potential PET-OMat, screening and relaxations of candidate slabs, 3 runs (at most 96 atoms): from 36 s (1 face) to 4.0 min (12 faces) on 16 vCPUs (AMD EPYC), summing to 5.6 min.", "r²SCAN relaxation in a fixed cell, 9 runs (spin-polarised, cell with vacuum): from 32 s (32 atoms, 9 k-points, 6 steps) to 2.4 min (48 atoms, 49 k-points, 3 steps) on 16 vCPUs, summing to 11 min.", "r²SCAN single point, 13 runs (spin-polarised): from 23 s (8 atoms, 1,568 k-points) to 4.1 min (48 atoms, 100 k-points, cell with vacuum) on 16 vCPUs (AMD EPYC), summing to 13 min.", "r²SCAN single point, 7 runs (spin-polarised): from 15 s (8 atoms, 108 k-points) to 95 s (24 atoms, 36 k-points, cell with vacuum) on 4 vCPUs (AMD EPYC), summing to 5.3 min.", "r²SCAN single point with band energies, 4 runs (spin-polarised, cell with vacuum): from 2.1 min (40 atoms, 18 k-points, bands at 21 k-points) to 4.8 min (48 atoms, 100 k-points, bands at 28 k-points) on 16 vCPUs (AMD EPYC), summing to 13 min.", "r²SCAN single point with band energies (8 atoms, 64 k-points, bands at 1 k-point, spin-polarised): 12 s on 4 vCPUs (AMD EPYC).", "HSE06 single point with band energies (8 atoms, 64 k-points, bands at 1 k-point, spin-polarised): 40 s on 16 vCPUs (AMD EPYC).", "PBEsol+U single point (8 atoms, 16 k-points, spin-polarised): 7 s on 4 vCPUs (AMD EPYC).", "HSE06 single point (8 atoms, 64 k-points, spin-polarised): 49 s on 16 vCPUs (AMD EPYC).", "HSE06 single point, 4 runs (spin-polarised, cell with vacuum): from 2.3 min (24 atoms, 8 k-points) to 7.6 min (32 atoms, 16 k-points) on 16 vCPUs (AMD EPYC), summing to 17 min.", "Together these used 17 vCPU-hours.", "These runs were for 5 cuts of its faces together."]}}